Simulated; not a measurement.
{"formula": "La2NiPd3Sn4", "space_group": "P-4m2", "property": "plasma frequency and Fermi velocity", "method": {"name": "r²SCAN", "program": "The DFT code and BoltzTraP2 26.3.1", "known_error": "In our tests on 28 metals, its plasma frequencies missed the measured ones by 13% in the median and were mostly too high, most of all in the magnets Fe and FeSn, at 1.7 and 2.6 times the measured."}, "notes": ["BoltzTraP2 interpolated the bands from 228 irreducible k-points. The sums over the Fermi surface are at 300 K, without spin–orbit coupling. The plasma frequency is Drude's, unscreened. All electrons are taken to have one mean free path λ, which isn't calculated. Correlations that make electrons heavier are left out."], "values": {"plasma_frequency_eV": 4.4, "rms_fermi_velocity_1e5_m_per_s": 5.21, "resistivity_times_mean_free_path_1e-16_ohm_m2": 14.1, "lowest_plasma_frequency_eV": 3.3, "highest_plasma_frequency_eV": 4.85, "resistivity_times_mean_free_path_along_best_axis_1e-16_ohm_m2": 11.7, "resistivity_times_mean_free_path_along_worst_axis_1e-16_ohm_m2": 24.2}, "structure": {"cell": {"a": 4.574, "c": 10.636}, "sites": [["La", "2g", 0, 0.5, 0.2398], ["Ni", "1a", 0, 0, 0], ["Pd", "1b", 0.5, 0.5, 0], ["Pd", "2g", 0, 0.5, 0.6333], ["Sn", "1c", 0.5, 0.5, 0.5], ["Sn", "1d", 0, 0, 0.5], ["Sn", "2g", 0, 0.5, 0.8809]], "relaxed_in": "r²SCAN", "starting_structure": "a calculated one from the Alexandria database"}, "ground_state": {"method": "r²SCAN", "program": "dft", "energy_above_hull_meV_per_atom": 24, "magnetic_order": "none"}, "notes_on_the_results": {"notes": ["The plasma frequency is 4.85 eV in the ab plane and 3.30 along c, with a root mean square of 4.40. On their own k-mesh, these sums have 0.61 states per eV and atom at the Fermi level.", "The resistivity times λ is 11.7 × 10⁻¹⁶ Ω m² in the ab plane and 24.2 along c, with a harmonic mean of 14.1."]}, "run_times": {"this_property": ["r²SCAN single point with band energies (10 atoms, 196 k-points, bands at 40 k-points): 40 s on 4 vCPUs (AMD EPYC).", "r²SCAN single point with band energies, 4 runs (10 atoms, 196 k-points): from 12 s (bands at 105 k-points) to 40 s (bands at 320 k-points) on 16 vCPUs (AMD EPYC), summing to 1.9 min.", "BoltzTraP2, band interpolation and Boltzmann transport, 3 runs (10 atoms, 7 bands): from 4 s (228 irreducible k-points) to 5 s (105 irreducible k-points) on 4 vCPUs (AMD EPYC), summing to 14 s.", "Together these used 34 vCPU-minutes."]}}